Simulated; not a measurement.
{"formula": "C12H12N4O3", "space_group": "P-1", "property": "spin–orbit splittings at the band edges", "method": {"name": "r²SCAN with spin–orbit coupling", "program": "dft", "known_error": "In our tests on 11 semiconductors with no atom heavier than tellurium, r²SCAN's split-off energies were typically 5% under the measured ones (in Carrier and Wei, arXiv:cond-mat/0403409), while its gaps are usually too narrow, and its spin splittings have had only one test against measurement (Sakano et al., arXiv:1205.3005)."}, "notes": ["The bands, and so the gap, were made self-consistent with spin–orbit coupling, with no atom moved.", "The crystal has an inversion, which with time reversal keeps every level twofold, so no band's spins are split.", "Coordinates of k are in the reciprocal axes of the conventional cell.", "The remaining notes are on the crystal's structure and ground state.", "In a crystal of molecules, the gap in r²SCAN+rVV10 was typically 35 to 45% narrower than by G₀W₀ in our tests."], "values": {"r²SCAN_gap_without_the_coupling_eV": 2.08, "r²SCAN_gap_with_the_coupling_eV": 2.08, "valence_top_at": "near k = (0.24, 0.14, 0.37)", "conduction_bottom_at": "zone-boundary point k = (0.5, −0.5, 0)", "valence_spin_splitting_meV": 0, "valence_spin_splitting_coefficient_α_eV_Å": 0, "conduction_spin_splitting_meV": 0, "conduction_spin_splitting_coefficient_α_eV_Å": 0}, "structure": {"cell": {"a": 7.827, "b": 8.112, "c": 9.012, "alpha": 95.66, "beta": 100.22, "gamma": 100.52}, "sites": [["C", "2i", 0.0087, 0.0096, 0.196], ["C", "2i", 0.0104, 0.7158, 0.7538], ["C", "2i", 0.0829, 0.292, 0.394], ["C", "2i", 0.0676, 0.5611, 0.8037], ["C", "2i", 0.1029, 0.0169, 0.3438], ["C", "2i", 0.341, 0.4846, 0.1279], ["C", "2i", 0.3864, 0.1875, 0.131], ["C", "2i", 0.385, 0.7114, 0.5865], ["C", "2i", 0.4214, 0.3562, 0.1981], ["C", "2i", 0.421, 0.8793, 0.6522], ["C", "2i", 0.465, 0.07, 0.2056], ["C", "2i", 0.4628, 0.5935, 0.6604], ["H", "2i", 0.0173, 0.1058, 0.8833], ["H", "2i", 0.1094, 0.4064, 0.4745], ["H", "2i", 0.1475, 0.906, 0.381], ["H", "2i", 0.2216, 0.7079, 0.9989], ["H", "2i", 0.2559, 0.2998, 0.8097], ["H", "2i", 0.243, 0.2015, 0.6449], ["H", "2i", 0.2987, 0.1456, 0.0214], ["H", "2i", 0.2955, 0.6728, 0.4767], ["H", "2i", 0.365, 0.6085, 0.1958], ["H", "2i", 0.3637, 0.9731, 0.5941], ["H", "2i", 0.4352, 0.4622, 0.6106], ["H", "2i", 0.4758, 0.1484, 0.8159], ["O", "2i", 0.0149, 0.4217, 0.7255], ["O", "2i", 0.3121, 0.227, 0.7498], ["O", "2i", 0.4259, 0.9068, 0.1406], ["N", "2i", 0.0492, 0.8576, 0.8528], ["N", "2i", 0.1385, 0.1574, 0.4432], ["N", "2i", 0.1798, 0.588, 0.9408], ["N", "2i", 0.2448, 0.4555, 0.9928]], "relaxed_in": "r²SCAN+rVV10", "starting_structure": "a measured one from the Crystallography Open Database"}, "ground_state": {"method": "r²SCAN+rVV10", "program": "dft", "energy_above_hull_meV_per_atom": 246, "magnetic_order": "none"}, "notes_on_the_results": {"notes": ["Without the coupling, neither edge is a threefold level that lies clear of the other bands, so no split-off energy is given.", "The remaining notes are on the crystal's structure and ground state.", "Its volume ends 7% smaller than in the measured structure from which it began. The calculation leaves out thermal and zero-point expansion."]}, "run_times": {"this_property": ["r²SCAN single point, 2 runs (62 atoms): 9 s (18 k-points) and 10 s (75 k-points) on 16 vCPUs.", "r²SCAN single point with band energies, 3 runs (62 atoms, 18 k-points): from 8 s (bands at 45 k-points) to 30 s (bands at 86 k-points) on 16 vCPUs, summing to 56 s.", "r²SCAN+SOC single point with band energies (62 atoms, 18 k-points, with a search for the band edges over many further k-points): 34 s on 16 vCPUs (Intel Xeon).", "Together these used 29 vCPU-minutes."]}}